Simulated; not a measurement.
{"formula": "Ba2HoInSe5", "space_group": "Cmc2_1", "property": "infrared spectrum", "method": {"name": "r²SCAN+rVV10, from the harmonic vibrations at Γ and the Born charges, with the response to a field in r²SCAN", "program": "our DFT code", "known_error": "In our tests of r²SCAN on 200 measured infrared and Raman lines of 41 crystals, half of the frequencies were within 1.6% and nine in ten within 7%, soft ones worst, but no intensity was compared with a measurement; none of those tests used our PAW files with 4f in the core."}, "notes": ["By symmetry, the optical modes are 9A2, seen in Raman spectra alone; and 17A1 + 8B1 + 17B2, seen in both Raman and infrared spectra.", "Only a few kinds of bond are examined in naming a mode's motion, so it may also stretch others.", "The lines are at their harmonic, transverse frequencies. Stability away from Γ wasn't calculated. Intensities are areas, averaged over directions and for a mole of the formula as it's written. A relative one has the largest as 100, and is null where symmetry forbids the line. Brackets give the direction of the field that is absorbed. Only the main shares of the kinetic energy are given.", "The remaining notes are on the crystal's structure and ground state.", "Ho is calculated as trivalent, with its 4f electrons held in the core, so their moment and levels are left out. Its PAW file is pslibrary's, regenerated with an added f projector that was set by agreement with VASP.", "The gap in r²SCAN+rVV10 is typically 20 to 30% too narrow, by our tests."], "values": {"infrared_active_lines": 42, "strongest_line_cm-1": 143, "its_intensity_km_per_mol": 254, "total_intensity_km_per_mol": 1795, "highest_polar_longitudinal_frequency_cm-1": 251, "lines": [{"frequency_cm-1": 37, "symmetry": "A1 (∥ c)", "relative_intensity": 2, "raman_active": true, "kinetic_energy": "Se 46%, Ho 24%, Ba 18%"}, {"frequency_cm-1": 43, "symmetry": "A1 (∥ c)", "relative_intensity": 0, "raman_active": true, "kinetic_energy": "Ba 34%, In 31%, Se 30%"}, {"frequency_cm-1": 43, "symmetry": "A2", "relative_intensity": null, "raman_active": true, "kinetic_energy": "Se 37%, Ho 37%, In 23%"}, {"frequency_cm-1": 46, "symmetry": "B2 (∥ b)", "relative_intensity": 0, "raman_active": true, "kinetic_energy": "Ba 44%, Se 27%, Ho 25%"}, {"frequency_cm-1": 56, "symmetry": "A2", "relative_intensity": null, "raman_active": true, "kinetic_energy": "Ba 54%, Se 30%"}, {"frequency_cm-1": 57, "symmetry": "B1 (∥ a)", "relative_intensity": 0, "raman_active": true, "kinetic_energy": "In 36%, Se 32%, Ba 30%"}, {"frequency_cm-1": 59, "symmetry": "A1 (∥ c)", "relative_intensity": 0, "raman_active": true, "kinetic_energy": "Se 34%, Ba 32%, In 22%"}, {"frequency_cm-1": 60, "symmetry": "B2 (∥ b)", "relative_intensity": 2, "raman_active": true, "kinetic_energy": "Se 49%, In 33%, Ba 16%"}, {"frequency_cm-1": 63, "symmetry": "B1 (∥ a)", "relative_intensity": 0, "raman_active": true, "kinetic_energy": "Ho 46%, Se 31%, In 15%"}, {"frequency_cm-1": 63, "symmetry": "A2", "relative_intensity": null, "raman_active": true, "kinetic_energy": "Ba 62%, Se 25%"}, {"frequency_cm-1": 65, "symmetry": "B2 (∥ b)", "relative_intensity": 0, "raman_active": true, "kinetic_energy": "Se 27%, In 26%, Ba 25%"}, {"frequency_cm-1": 67, "symmetry": "A2", "relative_intensity": null, "raman_active": true, "kinetic_energy": "Se 28%, Ba 26%, Ho 24%"}, {"frequency_cm-1": 68, "symmetry": "A1 (∥ c)", "relative_intensity": 8, "raman_active": true, "kinetic_energy": "Ba 46%, Se 23%, Ho 17%"}, {"frequency_cm-1": 71, "symmetry": "B2 (∥ b)", "relative_intensity": 5, "raman_active": true, "kinetic_energy": "In 35%, Ba 31%, Se 27%"}, {"frequency_cm-1": 78, "symmetry": "A1 (∥ c)", "relative_intensity": 7, "raman_active": true, "kinetic_energy": "Se 52%, Ba 24%"}, {"frequency_cm-1": 78, "symmetry": "B2 (∥ b)", "relative_intensity": 13, "raman_active": true, "kinetic_energy": "Ba 41%, Se 38%, Ho 19%"}, {"frequency_cm-1": 79, "symmetry": "B1 (∥ a)", "relative_intensity": 0, "raman_active": true, "kinetic_energy": "Ba 95%"}, {"frequency_cm-1": 88, "symmetry": "B2 (∥ b)", "relative_intensity": 2, "raman_active": true, "kinetic_energy": "Ba 75%, Se 18%"}, {"frequency_cm-1": 97, "symmetry": "A1 (∥ c)", "relative_intensity": 8, "raman_active": true, "kinetic_energy": "Ba 71%, Se 20%"}, {"frequency_cm-1": 103, "symmetry": "A1 (∥ c)", "relative_intensity": 1, "raman_active": true, "kinetic_energy": "Ba 52%, Se 39%"}, {"frequency_cm-1": 105, "symmetry": "B1 (∥ a)", "relative_intensity": 7, "raman_active": true, "kinetic_energy": "Se 90%"}, {"frequency_cm-1": 108, "symmetry": "A2", "relative_intensity": null, "raman_active": true, "kinetic_energy": "Se 85%"}, {"frequency_cm-1": 108, "symmetry": "B2 (∥ b)", "relative_intensity": 11, "raman_active": true, "kinetic_energy": "Se 54%, Ba 26%, Ho 21%"}, {"frequency_cm-1": 110, "symmetry": "B1 (∥ a)", "relative_intensity": 42, "raman_active": true, "kinetic_energy": "Se 84%"}, {"frequency_cm-1": 116, "symmetry": "A1 (∥ c)", "relative_intensity": 2, "raman_active": true, "kinetic_energy": "Se 62%, Ba 22%"}, {"frequency_cm-1": 116, "symmetry": "A2", "relative_intensity": null, "raman_active": true, "kinetic_energy": "Se 74%, Ba 24%"}, {"frequency_cm-1": 117, "symmetry": "B2 (∥ b)", "relative_intensity": 9, "raman_active": true, "kinetic_energy": "Se 59%, Ba 38%"}, {"frequency_cm-1": 118, "symmetry": "A2", "relative_intensity": null, "raman_active": true, "kinetic_energy": "Se 72%, Ba 23%"}, {"frequency_cm-1": 120, "symmetry": "B2 (∥ b)", "relative_intensity": 7, "raman_active": true, "kinetic_energy": "Se 70%, Ba 20%"}, {"frequency_cm-1": 121, "symmetry": "A1 (∥ c)", "relative_intensity": 12, "raman_active": true, "kinetic_energy": "Se 65%, Ba 27%"}, {"frequency_cm-1": 123, "symmetry": "B1 (∥ a)", "relative_intensity": 74, "raman_active": true, "kinetic_energy": "Se 68%, Ba 32%"}, {"frequency_cm-1": 133, "symmetry": "B2 (∥ b)", "relative_intensity": 56, "raman_active": true, "kinetic_energy": "Se 73%, Ba 16%"}, {"frequency_cm-1": 135, "symmetry": "A1 (∥ c)", "relative_intensity": 63, "raman_active": true, "kinetic_energy": "Se 74%, Ba 24%"}, {"frequency_cm-1": 138, "symmetry": "A1 (∥ c)", "relative_intensity": 22, "raman_active": true, "kinetic_energy": "Se 59%, Ho 29%"}, {"frequency_cm-1": 141, "symmetry": "B2 (∥ b)", "relative_intensity": 69, "raman_active": true, "kinetic_energy": "Se 74%, Ba 22%"}, {"frequency_cm-1": 143, "symmetry": "B1 (∥ a)", "relative_intensity": 100, "raman_active": true, "kinetic_energy": "Se 84%"}, {"frequency_cm-1": 144, "symmetry": "A2", "relative_intensity": null, "raman_active": true, "kinetic_energy": "Se 82%"}, {"frequency_cm-1": 154, "symmetry": "A1 (∥ c)", "relative_intensity": 6, "raman_active": true, "kinetic_energy": "Se 82%"}, {"frequency_cm-1": 156, "symmetry": "B2 (∥ b)", "relative_intensity": 8, "raman_active": true, "kinetic_energy": "Se 75%"}, {"frequency_cm-1": 160, "symmetry": "A1 (∥ c)", "relative_intensity": 14, "raman_active": true, "kinetic_energy": "Se 75%, Ho 23%"}, {"frequency_cm-1": 169, "symmetry": "B2 (∥ b)", "relative_intensity": 5, "raman_active": true, "kinetic_energy": "Se 88%"}, {"frequency_cm-1": 173, "symmetry": "B2 (∥ b)", "relative_intensity": 27, "raman_active": true, "kinetic_energy": "Se 82%, Ho 17%"}, {"frequency_cm-1": 174, "symmetry": "A1 (∥ c)", "relative_intensity": 0, "raman_active": true, "kinetic_energy": "Se 88%"}, {"frequency_cm-1": 174, "symmetry": "B2 (∥ b)", "relative_intensity": 4, "raman_active": true, "kinetic_energy": "Se 86%"}, {"frequency_cm-1": 176, "symmetry": "A1 (∥ c)", "relative_intensity": 0, "raman_active": true, "kinetic_energy": "Se 90%"}, {"frequency_cm-1": 182, "symmetry": "A1 (∥ c)", "relative_intensity": 12, "raman_active": true, "kinetic_energy": "Se 70%, In 22%", "motion": "stretches In–Se"}, {"frequency_cm-1": 191, "symmetry": "B2 (∥ b)", "relative_intensity": 10, "raman_active": true, "kinetic_energy": "Se 63%, Ho 21%"}, {"frequency_cm-1": 200, "symmetry": "B1 (∥ a)", "relative_intensity": 48, "raman_active": true, "kinetic_energy": "Se 65%, In 35%", "motion": "stretches In–Se"}, {"frequency_cm-1": 200, "symmetry": "A2", "relative_intensity": null, "raman_active": true, "kinetic_energy": "Se 67%, In 33%", "motion": "stretches In–Se"}, {"frequency_cm-1": 238, "symmetry": "A1 (∥ c)", "relative_intensity": 40, "raman_active": true, "kinetic_energy": "In 51%, Se 48%", "motion": "stretches In–Se"}, {"frequency_cm-1": 250, "symmetry": "B2 (∥ b)", "relative_intensity": 3, "raman_active": true, "kinetic_energy": "Se 50%, In 49%", "motion": "stretches In–Se"}]}, "structure": {"cell": {"a": 4.256, "b": 18.779, "c": 13.309}, "sites": [["Ba", "4a", 0, 0.1175, 0], ["Ba", "4a", 0, 0.1329, 0.3686], ["Ho", "4a", 0, 0.2109, 0.6643], ["In", "4a", 0, 0.448, 0.2446], ["Se", "4a", 0, 0.0506, 0.6308], ["Se", "4a", 0, 0.2911, 0.0255], ["Se", "4a", 0, 0.3125, 0.3121], ["Se", "4a", 0, 0.356, 0.6815], ["Se", "4a", 0, 0.495, 0.9161]], "relaxed_in": "r²SCAN+rVV10", "starting_structure": "a calculated one from the Open Quantum Materials Database"}, "ground_state": {"method": "r²SCAN+rVV10", "program": "our DFT code", "energy_above_hull_meV_per_atom": 0, "magnetic_order_without_4f_moments": "none"}, "notes_on_the_results": {"notes": ["The Born charges, as means over directions and each element's atoms, are 2.72 for Ba, 3.51 for Ho, 2.75 for In and −2.34 for Se. A line's dipole needn't follow from the mean Born charges, since their principal values run from 2.58 to 4.43 for Ho and from −3.32 to −1.54 for Se."]}, "run_times": {"this_property": ["Our DFT code, r²SCAN+rVV10 finite-difference Γ-point phonons with their ground state (18 atoms, 40 k-points): 36 min on 16 vCPUs (Intel Xeon).", "Our DFT code, r²SCAN DFPT permittivity and Born charges with their ground state, 2 runs (18 atoms): 7.7 min (40 k-points, 80-point k-mesh for the field's response in a reduced basis) and 17 min (120 k-points, 576-point k-mesh for the field's response in a reduced basis) on 16 vCPUs.", "Together these used 16 vCPU-hours."]}}